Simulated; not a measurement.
{"formula": "Ca2Rh2Cd", "space_group": "Immm", "property": "orbital make-up of the electronic states", "method": {"name": "r²SCAN, with Löwdin's projections of the states", "program": "our DFT code", "known_error": "In our tests on 61 crystals, our DFT code and VASP agreed within 0.05 eV on a centre and 1 point on a share nine times in ten, but another choice of orbitals often changes a share by 10 to 60% of itself, and typically moves a centre by 0.1 eV, or by 0.3 for an early metal's d and 0.7 for a metal's p."}, "notes": ["Our DFT code projects the states on free atoms' orbitals, made orthogonal by Löwdin's method, and our own script averages over energy, so counts and shares are approximate.", "A shell's centre is the mean energy of the middle 80% of its filled states, over all its element's atoms, and its marks are the means around their 10% and 90% points. Its count includes its share of the bonds, so a formally empty shell has one too.", "In our tests against measurement (in arXiv:1505.05245 and arXiv:2007.11150), r²SCAN put the d states of Zn and Cd 1.6 to 3.2 eV too high.", "Energies are from the Fermi level, and states are counted down to −12 eV, or −17 for Cd 4d. A shell may have gaps between its marks, so its centre is a mean and needn't be a level. Weight in a distant band can pull a mark far out, and the centre too.", "Densities of states are of both spins, and are converged to about 5%, except beside narrow peaks and in dips. Those at the Fermi level are averaged over about 0.1 eV, so beside a steep edge they take in its tail.", "The rest of the states lies in shells that aren't named, such as most elements' outer s, or in no orbital, as between the atoms. Most metals' empty p shells aren't projected on, so their neighbours' counts and shares take in part of that weight.", "The empty d shell of Ca is projected on for the shares, and not for the counts.", "The d shell of Ca is wide enough to take in part of the neighbours' states, so its weight at the Fermi level can be too high."], "structure": {"cell": {"a": 4.39, "b": 5.745, "c": 8.542}, "sites": [["Ca", "4i", 0, 0, 0.2951], ["Rh", "4g", 0, 0.2785, 0], ["Cd", "2b", 0, 0.5, 0.5]], "relaxed_in": "r²SCAN", "starting_structure": "a calculated one from the Open Quantum Materials Database"}, "values": {"filled_shells": {"Rh 4d": {"electrons_per_atom": 8.9, "centre_eV": -1.7, "lower_mark_eV": -2.8, "upper_mark_eV": -0.6}, "Cd 4d": {"electrons_per_atom": 10.0, "centre_eV": -8.75, "lower_mark_eV": -8.8, "upper_mark_eV": -8.7}}, "states_at_the_fermi_level_per_eV_per_atom": 0.57, "mean_states_per_eV_per_atom_in_ranges_from_the_fermi_level": {"−1.5 to 0 eV": 1.25, "−0.3 to 0 eV": 0.8, "0 to 0.3 eV": 0.42, "0 to 1.5 eV": 0.45}, "shares_at_the_fermi_level_percent": {"Rh 4d": 62, "Ca 3d": 13, "Cd 4d": 1, "the rest": 24}, "states_at_the_fermi_level_per_eV_per_atom_of_its_element": {"Ca 3d": 0.18, "Rh 4d": 0.88, "Cd 4d": 0.031}}, "ground_state": {"method": "r²SCAN", "program": "our DFT code", "energy_above_hull_meV_per_atom": 0, "magnetic_order": "none"}, "notes_on_the_results": {"notes": ["Within 1.5 eV of the Fermi level the density of states, per eV and atom and averaged over about 0.1 eV, is highest (2.07) at the lower end of that range. Within 1.5 eV of the Fermi level it is lowest (0.32) at +0.40 eV."]}, "run_times": {"this_property": ["Our DFT code, r²SCAN single point with density of states, 2 runs (5 atoms, 10×10×10 k-mesh, 19×19×19 k-mesh for the density of states): 14 to 19 s each on 16 vCPUs (AMD EPYC).", "Of these, the runs added for the analysis of the shells (methods run: r²SCAN) used 5.1 vCPU-minutes.", "Of these, the runs added for the analysis of the Fermi level (methods run: r²SCAN) used 3.7 vCPU-minutes.", "A calculation may also rest on runs that weren't added for it."]}}